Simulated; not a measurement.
{"formula": "HgO", "space_group": "P3_221", "property": "band gap under pressure", "method": {"name": "r²SCAN+rVV10, from cells of slightly less and more volume with the shape and atoms relaxed, at 0 K", "program": "dft", "known_error": "In our tests of r²SCAN on nine mostly stiff crystals without moments, the gap's dE/d ln V was on average 1.0 eV from the measured one and its dE/dP 7 meV per GPa, though a soft crystal's error per GPa can be many times that."}, "notes": ["Its molecules, chains or layers are only weakly bound to one another, so the modulus, and any slope per GPa, is rough.", "The slopes leave out spin–orbit coupling, which can change them.", "The remaining notes are on the crystal's structure and ground state.", "The gap in r²SCAN+rVV10 is typically 20 to 30% too narrow, by our tests."], "structure": {"cell": {"a": 3.567, "c": 8.732}, "sites": [["Hg", "3a", 0.2426, 0, "2/3"], ["O", "3b", 0.537, 0, "1/6"]], "relaxed_in": "r²SCAN+rVV10", "starting_structure": "a calculated one from the Materials Project"}, "values": {"gap_slope_with_pressure_meV_per_GPa": -68.1, "gap_slope_with_log_volume_eV": 3.13, "least_direct_gap_slope_with_log_volume_eV": 2.58, "hydrostatic_bulk_modulus_GPa": 46.0}, "measured": ["Measured on HgO (Pnma): bulk modulus 44 GPa.", "Measured on HgO (Pnma): bulk modulus 44 GPa (powder, high-pressure X-ray diffraction)."], "ground_state": {"method": "r²SCAN+rVV10", "program": "dft", "energy_above_hull_meV_per_atom": 0, "band_gap_eV": 1.57, "band_gap_with_spin_orbit_eV": 1.55, "magnetic_order": "none"}, "notes_on_the_results": {"notes": ["With 2% less and more volume (steps of 0.02 in ln V), and the shape and atoms relaxed, the pressure changes by +0.99 and −0.85 GPa, which is a bulk modulus of 46.0 GPa. Each 1% of volume changes a by 0.39% and c by 0.23%.", "The r²SCAN+rVV10 gap changes by −64 meV when squeezed and by +61 meV when stretched, so dE/d ln V is 3.13 eV and dE/dP is −68.1 meV per GPa.", "The least direct gap changes by −53 meV when squeezed and by +50 meV when stretched, so its dE/d ln V is 2.58 eV and its dE/dP is −56.2 meV per GPa."]}, "run_times": {"this_property": ["r²SCAN+rVV10 relaxation in a fixed cell, 5 runs (6 atoms, 540 k-points): from 4 s (1 step) to 12 s (2 steps) on 16 vCPUs (AMD EPYC), summing to 41 s.", "r²SCAN+rVV10 single point with band energies, 3 runs (6 atoms, 144 k-points, bands at 54 k-points): 14 to 15 s each on 4 vCPUs (Intel Xeon), summing to 44 s.", "Together these used 14 vCPU-minutes."]}}